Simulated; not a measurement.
{"formula": "Sr4ZnIr3O12", "space_group": "P-1", "property": "orbital make-up of the electronic states", "method": {"name": "r²SCAN, with Löwdin's projections of the states", "program": "our DFT code", "known_error": "In our tests on 61 crystals, our DFT code and VASP agreed within 0.05 eV on a centre and 1 point on a share nine times in ten, but another choice of orbitals often changes a share by 10 to 60% of itself, and typically moves a centre by 0.1 eV, or by 0.3 for an early metal's d and 0.7 for a metal's p."}, "notes": ["Our DFT code projects the states on free atoms' orbitals, made orthogonal by Löwdin's method, and our own script averages over energy, so counts and shares are approximate.", "A shell's centre is the mean energy of the middle 80% of its filled states, over all its element's atoms, and its marks are the means around their 10% and 90% points. Its count includes its share of the bonds, so a formally empty shell has one too.", "What a shell has below the lowest energy that is counted, as in the 2s bands of N, O and F, is left out, so its count can be short.", "In our tests against measurement (in arXiv:1505.05245 and arXiv:2007.11150), r²SCAN put the d states of Zn and Cd 1.6 to 3.2 eV too high.", "Energies are from the Fermi level, and states are counted down to −12 eV, or −17 for Zn 3d. A shell may have gaps between its marks, so its centre is a mean and needn't be a level. Weight in a distant band can pull a mark far out, and the centre too.", "Densities of states are of both spins, and are converged to about 5%, except beside narrow peaks and in dips. Those at the Fermi level are averaged over about 0.1 eV, so beside a steep edge they take in its tail.", "The rest of the states lies in shells that aren't named, such as most elements' outer s, or in no orbital, as between the atoms. Most metals' empty p shells aren't projected on, so their neighbours' counts and shares take in part of that weight.", "The empty d shell of Sr is projected on for the shares, and not for the counts.", "The d shell of Sr is wide enough to take in part of the neighbours' states, so its weight at the Fermi level can be too high.", "These states are calculated without spin–orbit coupling, which would split Ir 5d.", "The remaining notes are on the crystal's structure and ground state.", "Without a U, r²SCAN can turn an insulating oxide or halide with moments into a metal.", "The magnetic orders were compared without spin–orbit coupling, which is strong on Ir, and can change which is lowest.", "r²SCAN can give a metal moments that are too large, or that the real one lacks, and can choose the wrong order."], "values": {"filled_shells": {"Zn 3d": {"electrons_per_atom": 9.9, "centre_eV": -5.49, "lower_mark_eV": -6.8, "upper_mark_eV": -3.0}, "Ir 5d": {"electrons_per_atom": 6.5, "centre_eV": -4.28, "lower_mark_eV": -7.4, "upper_mark_eV": -0.4}, "O 2p": {"electrons_per_atom": 5.1, "centre_eV": -3.8, "lower_mark_eV": -6.9, "upper_mark_eV": -1.3}}, "states_at_the_fermi_level_per_eV_per_atom": 0.15, "mean_states_per_eV_per_atom_in_ranges_from_the_fermi_level": {"−1.5 to 0 eV": 0.43, "−0.3 to 0 eV": 0.35, "0 to 0.3 eV": 0.23, "0 to 1.5 eV": 0.19}, "shares_at_the_fermi_level_percent": {"Ir 5d": 56, "O 2p": 38, "Sr 4d": 3, "the rest": 3}, "states_at_the_fermi_level_per_eV_per_atom_of_its_element": {"Sr 4d": 0.021, "Zn 3d": 0.005, "Ir 5d": 0.55, "O 2p": 0.095}}, "structure": {"cell": {"a": 5.622, "b": 5.577, "c": 7.848, "alpha": 89.3, "beta": 89.86, "gamma": 89.95}, "sites": [["Sr", "2i", 0.0052, 0.5235, 0.7591], ["Sr", "2i", 0.5028, 0.0203, 0.7591], ["Zn", "1a", 0, 0, 0], ["Ir", "1b", 0, 0, 0.5], ["Ir", "1e", 0.5, 0.5, 0], ["Ir", "1h", 0.5, 0.5, 0.5], ["O", "2i", 0.0494, 0.0045, 0.2583], ["O", "2i", 0.1943, 0.3038, 0.525], ["O", "2i", 0.2426, 0.2716, 0.9748], ["O", "2i", 0.2737, 0.7593, 0.9718], ["O", "2i", 0.3024, 0.8057, 0.5294], ["O", "2i", 0.439, 0.508, 0.2486]], "relaxed_in": "r²SCAN", "starting_structure": "a calculated one from the Materials Project"}, "ground_state": {"method": "r²SCAN", "program": "our DFT code", "energy_above_hull_meV_per_atom": 25, "magnetic_order": "ferromagnetic"}, "notes_on_the_results": {"notes": ["Within 1.5 eV of the Fermi level the density of states, per eV and atom and averaged over about 0.1 eV, is highest (0.66) at −0.55 eV. It stays above half of that from −0.97 to −0.12 eV. Within 1.5 eV of the Fermi level it is lowest (0.012) at +1.05 eV.", "The remaining notes are on the crystal's structure and ground state.", "Spin–orbit coupling takes the ground state's density of states at the Fermi level from 0.15 to 0.36 per eV per atom."]}, "run_times": {"this_property": ["Our DFT code, r²SCAN single point with density of states, 2 runs (20 atoms, 245 k-points, 1,296-point k-mesh for the density of states, spin-polarised): 4.9 to 5.2 min each on 16 vCPUs (AMD EPYC).", "Of these, the runs added for the analysis of the shells (methods run: r²SCAN) used 78 vCPU-minutes.", "Of these, the runs added for the analysis of the Fermi level (methods run: r²SCAN) used 84 vCPU-minutes.", "A calculation may also rest on runs that weren't added for it."]}}